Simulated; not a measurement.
{"formula": "LiAgThSe3", "space_group": "Cmcm", "property": "relaxed structure and formation energy", "method": {"name": "r²SCAN+rVV10", "program": "our DFT code", "known_error": "On layered crystals in our tests, it missed measured formation enthalpies by 0.08 eV per atom and volumes by 1.9% on average. Its competing phases and elements may have used any of our builds. Put on one zero, their energies agreed within 0.13 meV per atom in nine of ten, but about one magnetic run in fifty ended in another state."}, "notes": ["The values with spin–orbit coupling rest on a further run, with no atom moved. All the others leave it out. In our tests on ThN and ThTe, the coupling raised the formation energy by 0.01 eV per atom in our DFT code, but by 0.06 and 0.03 in VASP.", "The hull is built from a list of measured and predicted phases of these elements, in the same method. Most of those were relaxed by a learned potential and then loosely by DFT, which in a few left the potential's cell as it was.", "In our tests the cohesive energies of 22 transition metals missed by 0.4 eV per atom on average, and a compound carries its elements' errors in proportion.", "In our tests the cohesive energies of Th to Cm missed by up to 1 eV per atom.", "A label such as Se1 counts that element's sites, in the structure's order.", "The formation energy is relative to bcc Li, fcc Ag, fcc Th and trigonal Se.", "Our list of phases has no other structure of this formula, so none was compared.", "Thorium has no stable isotope, so this crystal is radioactive.", "r²SCAN+rVV10 puts Cu's and Ag's filled d levels too high, so such a compound's gap is typically 0.6 to 1.1 eV too narrow, and can close."], "values": {"formation_energy_eV_per_atom": -1.317, "energy_above_hull_meV_per_atom": 88, "cohesive_energy_eV_per_atom": 4.52, "band_gap_eV": 2.11, "gap_is_direct": false, "least_direct_gap_eV": 2.31, "density_g_per_cm3": 6.44, "volume_Å3_per_atom": 25.09, "magnetic_order": "none", "formation_energy_with_spin_orbit_eV_per_atom": -1.316, "band_gap_with_spin_orbit_eV": 2.06, "least_direct_gap_with_spin_orbit_eV": 2.28, "dimensions_of_bonding": 2, "is_polar": false, "nearest_neighbours_Å": {"Ag–Se": 2.58, "Li–Se": 2.8, "Th–Se": 2.91}, "neighbours": {"Li": "6 Se (2 at 2.80 and 4 at 3.29 Å, the nearest two 97° apart) [2 more Se at 3.67 Å]", "Ag": "4 Se (2 at 2.58 and 2 at 2.66 Å) and 4 Th at 3.47 Å [AgSe₄ tetrahedron, angles 104 to 112°]", "Th": "6 Se (4 at 2.91 and 2 at 3.04 Å) and 4 Ag at 3.47 Å [ThSe₆ octahedron, angles 86 to 94°]", "Se1": "2 Ag at 2.66 Å, 2 Li at 2.80 Å and 2 Th at 3.04 Å", "Se2": "1 Ag at 2.58 Å, 2 Th at 2.91 Å and 2 Li at 3.29 Å"}, "shortest_distances_of_other_pairs_Å": {"Li–Ag": 3.49}, "lowest_mixture_of_other_formulas": [{"formula": "Th2Se5", "space_group": "Pbcn", "share_of_atoms": 0.583, "formation_energy_eV_per_atom": -1.8, "structure_is_from": "the Materials Project"}, {"formula": "Li2Se", "space_group": "Fm-3m", "share_of_atoms": 0.25, "formation_energy_eV_per_atom": -1.42, "structure_is_from": "the Materials Project"}, {"formula": "Ag", "share_of_atoms": 0.167}], "energy_above_that_mixture_meV_per_atom": 88}, "structure": {"cell": {"a": 4.193, "b": 13.064, "c": 10.99}, "sites": [["Li", "4c", 0, 0.2579, 0.25], ["Ag", "4c", 0, 0.5254, 0.25], ["Th", "4a", 0, 0, 0], ["Se", "4c", 0, 0.9003, 0.25], ["Se", "8f", 0, 0.3553, 0.563]], "relaxed_in": "r²SCAN+rVV10", "before_relaxation": {"source": "a calculated one from the Open Quantum Materials Database", "space_group": "Cmcm", "cell": {"a": 4.199, "b": 13.108, "c": 11.018}, "sites": [["Li", "4c", 0, 0.2394, 0.25], ["Ag", "4c", 0, 0.5214, 0.25], ["Th", "4a", 0, 0, 0], ["Se", "4c", 0, 0.8968, 0.25], ["Se", "8f", 0, 0.3549, 0.5647]]}}, "notes_on_the_results": {"notes": ["DFT reaches this structure both by itself and after a learned potential has taken the relaxation's first steps. No distortion of lower symmetry was looked for, except any that an order of spins or orbitals brings, so the crystal may be unstable against one.", "Through its 6 Se, Li shares faces with 2 Li, edges with 3 Ag and 2 Th, and corners with 2 Ag and 8 Th. Through its 4 Se, Ag shares edges with 3 Li and 4 Th, and corners with 2 Li and 2 Ag (Ag–Se–Ag 104°). Through its 6 Se, Th shares edges with 2 Li, 4 Ag and 2 Th, and corners with 8 Li and 2 Th (Th–Se–Th 129°).", "The strongest bonds, judged by their lengths, form layers, and the shortest contact between those is Li–Se at 3.29 Å.", "No moments survive from a start with parallel spins.", "The band gap is indirect, from Γ to the zone-boundary point k = (0, 1, 0). The least direct gap lies at the zone-boundary point k = (0, 1, 0). Here k is in the reciprocal axes of the conventional cell."]}, "run_times": {"relaxation_and_ground_state": ["The learned potential PET-MAD, first guess at the structure, which DFT may not use (12 atoms): 15 s on 4 vCPUs (AMD EPYC).", "Our DFT code, r²SCAN+rVV10 single point, 3 runs (12 atoms): from 9 s (24 k-points) to 17 s (40 k-points, spin-polarised) on 4 vCPUs (Intel Xeon), summing to 43 s.", "Our DFT code, r²SCAN+rVV10 relaxation, 3 runs (12 atoms): from 7 s (48 k-points, 2 steps) to 19 s (48 k-points, 9 steps) on 16 vCPUs (Intel Xeon), summing to 36 s.", "Our DFT code, r²SCAN+rVV10 relaxation, 2 runs (12 atoms, 24 k-points): 12 s (4 steps) and 20 s (5 steps) on 4 vCPUs (Intel Xeon).", "Our DFT code, r²SCAN+rVV10 single point with band energies (12 atoms, 48 k-points, bands at 52 k-points): 7 s on 16 vCPUs (Intel Xeon).", "Our DFT code, r²SCAN+rVV10 single point with band energies (12 atoms, 48 k-points, bands at 13 k-points): 19 s on 4 vCPUs (Intel Xeon).", "Our DFT code, r²SCAN+rVV10+SOC single point with band energies (12 atoms, 24 k-points, bands at 10 k-points): 15 s on 16 vCPUs (Intel Xeon).", "Together these used 23 vCPU-minutes."]}}